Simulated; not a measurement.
{"formula": "TeI4", "space_group": "I4_1/amd", "property": "relaxed structure and ground state", "method": {"name": "r²SCAN+D3", "program": "dft", "in_general": "The crystal is relaxed with density functional theory in a plane-wave PAW code, using r²SCAN+D3, with spin. That is r²SCAN, a meta-GGA functional, with the D3(BJ) correction for dispersion forces. DFT starts from a learned potential's guess (PET-MAD or PET-OMat) where that lies near the starting structure, and from the starting structure too where the guess goes far. A few collinear magnetic orders are tried wherever a moment survives, and the relaxation keeps the starting symmetry unless such an order lowers it. All this is at 0 K, for perfectly ordered crystals, without zero-point energy, spin–orbit coupling or a Hubbard U. D3 adds an attraction between pairs of atoms, whose strength goes by their elements and their numbers of neighbours. It is used with Becke–Johnson damping and without its three-body term. D4 has one, but its pair terms differ too, since they depend on charges and have other fitted numbers. In the binding between layers, chains or molecules, that difference outweighed the triples in about half of 38 crystals that we compared. For some elements the pairs' strength can change abruptly with the number of neighbours, which put steps of up to 75 meV per atom in the energies of their measured crystals as we scaled the cells. Such steps turned up with Cr, Mn, Fe, Co, Ni, Ge, Mo, Tc, Ru, Pd, In, Sn, W, Re, Tl and Pb, though seldom with some of them.", "caveats": ["Spin–orbit coupling, which is left out, may narrow this gap. In our tests on 207 iodides, pooled over methods from PBE and r²SCAN to hybrids and G₀W₀, it took 0.2 eV off the gap in the median, and up to 0.5."]}, "values": {"volume_Å3_per_atom": 42.82, "density_g_per_cm3": 4.93, "formation_energy_eV_per_atom": -0.124, "band_gap_eV": 1.82, "least_direct_gap_eV": 1.85, "magnetic_order": "none"}, "structure": {"origin_choice": 2, "cell": {"a": 16.996, "c": 11.859}, "sites": [["Te", "16h", 0, 0.1108, 0.2291], ["I", "16h", 0, 0.1208, 0.5041], ["I", "16h", 0, 0.1263, -0.0035], ["I", "32i", 0.1228, 0.0023, 0.2399]], "relaxed_in": "r²SCAN+D3", "starting_structure": "a calculated one from the Materials Project", "before_relaxation": {"space_group": "I4_1/amd", "origin_choice": 2, "cell": {"a": 17.337, "c": 12.095}, "sites": [["Te", "16h", 0, 0.1116, 0.23], ["I", "16h", 0, 0.124, 0.5014], ["I", "16h", 0, 0.1259, 0.0015], ["I", "32i", 0.1201, 0.0045, 0.2399]]}}, "notes_on_the_results": {"notes": ["Relaxed TeI₄: space group I4_1/amd, 40 atoms in the primitive cell, 42.82 Å³ per atom, 4.93 g/cm³", "Neighbours: Te has 6 I (3 at 2.77 to 2.79 and 3 at 3.23 to 3.27 Å). I1 has 3 Te (2 at 3.23 and 1 at 3.27 Å). I2 has 1 Te at 2.77 Å. I3 has 1 Te at 2.79 Å.", "The strongest bonds, judged by their lengths, form separate Te₄I₁₆ groups, and the shortest contact between those is I–I at 4.11 Å.", "Formation energy: −0.124 eV per atom, from trigonal Te (space group P3_121) and solid I₂ (space group Cmce).", "Magnetism: no moments survive from a start with parallel spins.", "Band gap (r²SCAN+D3): 1.82 eV, indirect, from the zone-boundary point k = (0.5, 0, 0.5) to a point near k = (0, 0, 0.53). At their nearest, the two edges' k-points lie 0.19 Å⁻¹ apart. The least direct gap is 1.85 eV, at a point near k = (0.31, 0, 0.48). Spin–orbit coupling, which is left out, may narrow this gap. In our tests on 207 iodides, pooled over methods from PBE and r²SCAN to hybrids and G₀W₀, it took 0.2 eV off the gap in the median, and up to 0.5. Here k is in the reciprocal axes of the conventional cell."]}, "run_times": {"this_calculation": ["The learned potential PET-MAD, first guess at the structure, which DFT may not use (40 atoms): 12 s on 4 vCPUs (AMD EPYC).", "r²SCAN+D3 single point (40 atoms, 2×2×2 k-mesh, spin-polarised): 28 s on 16 vCPUs (AMD EPYC).", "r²SCAN+D3 relaxation, 2 runs (40 atoms): 42 s (45 k-points, 2 steps) and 44 s (2×2×2 k-mesh, 6 steps) on 16 vCPUs.", "r²SCAN+D3 single point with band energies, 3 runs (40 atoms, 2×2×2 k-mesh): from 63 s (bands at 29 k-points) to 2.1 min (bands at 60 k-points) on 16 vCPUs, summing to 4.5 min.", "s-dftd3, D3 dispersion energies at several volumes (40 atoms): 1 s on 4 vCPUs (AMD EPYC).", "Together these used 1.7 vCPU-hours."]}}